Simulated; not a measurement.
{"formula": "Ca4Te2SeS", "space_group": "P2/m", "property": "electric field gradients and quadrupole couplings", "method": {"name": "r²SCAN+rVV10", "program": "dft", "known_error": "In our tests on 74 crystals, 83 quadrupole couplings of various elements lay typically 10% from the measured ones, and within 25% four times in five, though small ones can be far off."}, "notes": ["The gradients are for atoms at rest. Vzz is the tensor's principal value of largest size. A coupling is the size of eQVzz/h, for the isotope's tabulated quadrupole moment Q (Stone, IAEA, INDC(NDS)-0833, 2021). A site's number counts its element's sites in the structure's order.", "Spin–orbit coupling is left out, which can move the gradients at and beside Te. In our tests it moved some heavy elements' by next to nothing, and Bi's in Bi₂Se₃ by over half.", "The remaining notes are on the crystal's structure and ground state.", "The gap in r²SCAN+rVV10 is typically 20 to 30% too narrow, by our tests.", "With spin–orbit coupling a gap in r²SCAN+rVV10 is usually too narrow, so it needn't be nearer the real one than the gap without."], "caution": "Some of these results are doubtful; see the notes after them.", "structure": {"cell": {"a": 7.418, "b": 4.283, "c": 7.459, "beta": 109.35}, "sites": [["Ca", "2m", 0.2477, 0, 0.7303], ["Ca", "2n", 0.2614, 0.5, 0.272], ["Te", "1a", 0, 0, 0], ["Te", "1e", 0.5, 0.5, 0], ["Se", "1f", 0, 0.5, 0.5], ["S", "1g", 0.5, 0, 0.5]], "relaxed_in": "r²SCAN+rVV10", "starting_structure": "a calculated one from the Alexandria database"}, "values": {"sites": {"Ca1": {"Vzz_1e21_V_per_m2": 0.157, "asymmetry": 0.13, "isotope": "43Ca", "quadrupole_coupling_size_MHz": 0.155, "highest_NQR_line_MHz": 0.033}, "Ca2": {"Vzz_1e21_V_per_m2": 0.157, "asymmetry": 1.0, "isotope": "43Ca", "quadrupole_coupling_size_MHz": 0.155, "highest_NQR_line_MHz": 0.03}, "Te1": {"Vzz_1e21_V_per_m2": 5.36, "asymmetry": 0.26}, "Te2": {"Vzz_1e21_V_per_m2": 6.22, "asymmetry": 0.22}, "Se": {"Vzz_1e21_V_per_m2": -3.29, "asymmetry": 0.36}, "S": {"Vzz_1e21_V_per_m2": -1.35, "asymmetry": 0.39, "Vzz_axis": "at 61° to its shortest bond (to Ca)", "isotope": "33S", "quadrupole_coupling_size_MHz": 2.26, "highest_NQR_line_MHz": 1.16}}}, "ground_state": {"method": "r²SCAN+rVV10", "program": "dft", "energy_above_hull_meV_per_atom": 40, "magnetic_order": "none"}, "notes_on_the_results": {"notes": ["By Löwdin's projections, S's p orbital along the axis of Vzz holds 1.68 electrons, and the two across it 1.66 each on average. These counts move charge from anions to cations, so they compare only between sites with like neighbours, and to about 0.03 electron. In our tests an imbalance of under 0.2 electron followed the gradient poorly.", "Where the asymmetry is near 1, Vzz's sign and axis say little."]}, "run_times": {"this_property": ["r²SCAN+rVV10 single point with electric field gradients (8 atoms, 168 k-points): 19 s on 4 vCPUs (AMD EPYC).", "r²SCAN+rVV10 single point (8 atoms, 168 k-points): 26 s on 4 vCPUs (AMD EPYC).", "Together these used 3.0 vCPU-minutes."]}}